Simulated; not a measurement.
{"material": "amorphous TiO₂", "defect": "Zr in place of Ti", "method": "These results are calculated by density functional theory, in the hybrid HSE06 unless a key names another functional. The film is modelled by 6 periodic cells, with no surface, which were chosen from 8 for a low energy and a wide gap. First the learned potential PET-MAD-S 1.6 quenched them from the melt at about 50 K/ps, with springs to keep hot anions from pairing. r²SCAN then aged each by keeping whichever of over 100 local disturbances lowered it, and r²SCAN+rVV10 relaxed it to zero stress. Plain r²SCAN then relaxed its atoms once more. Each site is a random Ti atom of a cell. The film only relaxes about the defect, and isn't melted or annealed with it, so an impurity that was there during growth may be bonded otherwise. Our plane-wave PAW DFT code relaxed each charge at fixed volume and spin, first in r²SCAN (500 eV) from distorted starts and from the neighbouring charges' structures, and then in HSE06 (450 eV) from the best of those, at Γ. Spin–orbit coupling and zero-point motion are left out. Charged cells have Kumagai and Oba's correction, and vertical levels that of Gake et al., both in our own code, with the film's dielectric constants from perturbation theory in r²SCAN, at Γ in one to three of its cells.", "known_error": "In our tests, mostly on vacancies, H and main-group guests in oxides and nitrides, a site's thermodynamic level in HSE06 moved by 0.05 eV in VASP at the same structures (root mean square), by 0.2 in a cell four times as large, and by 0.2 with 60% more starts, which moved a mean of six sites by 0.1. Most hardly moved, and a few by 1 eV or more. Those starts moved HSE06's vertical levels by 0.4 eV, and formation energies in both HSE06 and r²SCAN by 0.2, apart from two sites in Si₃N₄. Where we compared them, HSE06's gaps of such cells lay from about 1.5 eV under measured ones (SiO₂ and AlN) to about 1 over (Nb₂O₅), so whether a level near an edge is in a real film's gap isn't settled.", "check_against_measurements": "In HSE06, eleven vertical levels in amorphous oxides were 0.9 eV from measured absorption, photoemission and detrapping energies (root mean square), which misses our bar of 0.6, though an absorption also has the attraction that these leave out. The error in a change was 1.2 eV, against 2.1 for predicting none. HSE06's thermodynamic levels in two silicate glasses failed against redox potentials in melts: under 80% of pairs were in order, and changes were worse than predicting none. A melt compensates each charge and these cells don't, and the errors follow the defect's charge, by about 1 eV for each unit.", "definitions": "A level is the Fermi level at which two relaxed charges are equal in energy, whatever barrier lies between them. A vertical level keeps the atoms of its first charge, and has no attraction between electron and hole. Each method's edges are its own highest filled and lowest empty levels of the same cell with nothing added. They can be tail states, and they and the film's own traps can lie on the miscoordinated atoms that a fast quench leaves. U is the level at which a charge gains an electron less that at which it loses one. It is given only at sites where every carrier is on or beside the defect, and the spin on the Zr changes in both steps with no bond between anions made or broken, so its mean needn't be the difference of the mean levels. A carrier counts as spread if under about half of it lies in a sphere of 15 atoms' volume. So small a cell can't hold a shallow, hydrogen-like state. A state with no unpaired electron is spin-restricted. Each method has its own state of each charge, which is the lowest that it found, except that one with a spread carrier has to be 0.7 eV lower to count, and one with a carrier trapped elsewhere 0.5 eV. Charges that weren't tried can be lower, as the film itself can trap further carriers. A bond is any contact within 0.45 Å of the covalent radii's sum that no third atom bridges at over 80°. Formation energies have the Fermi level at the method's own valence edge, and exchange atoms with ω-Zr and ω-Ti. They leave out what the glass itself gained, where undoing the defect shows a gain. If the Zr held all the change, its formal valence would be the charge plus 4. An atom's spin or share is that in its Voronoi cell.", "charges_tried": ["+1", "0", "−1"], "site": "6 of 6", "place_angstrom": [3.79, 9.01, 8.99], "bonds_of_the_Ti_that_was_there_in_r2scan": "O at 1.84, O at 1.85, O at 1.88, O at 1.95, O at 2.14, O at 2.16 Å", "the_host_cells_atoms_by_number_of_bonds_in_r2scan": {"O": {"2": 15, "3": 45, "4": 12}, "Ti": {"5": 8, "6": 23, "7": 5}}, "structure_before_relaxing_made_from_the_r2scan_host": {"lattice_angstrom": [[10.582, -0.169, -0.152], [-0.168, 10.951, 0.12], [-0.153, 0.122, 10.548]], "positions_angstrom": {"O1": [-0.01, 3.15, 8.22], "O2": [9.37, 5.27, 8.88], "O3": [4.66, -0.02, 1.69], "O4": [3.52, 3.83, 6.7], "O5": [1.16, 2.45, 2.52], "O6": [7.96, 3.39, 7.78], "O7": [9.93, 7.89, 6.51], "O8": [0.43, 7.26, 8.75], "O9": [1.83, 9.92, 9.15], "O10": [1.32, 9.81, 6.56], "O11": [4.61, 10.17, 10.16], "O12": [5.74, 5.97, 4.16], "O13": [5.62, 3.78, 8.56], "O14": [8.03, 3.57, 0.27], "O15": [0.67, 0.61, 4.63], "O16": [9.16, 1.46, 3.09], "O17": [7.42, 1.65, 5.21], "O18": [1.47, 5.74, 0.22], "O19": [4.72, 2.76, 0.78], "O20": [10.18, -0.33, 0.87], "O21": [1.76, 2.77, 5.14], "O22": [5.36, 8.09, 8.54], "O23": [0.26, 4.29, 3.61], "O24": [9.64, 9.71, 8.53], "O25": [5.68, 10.99, 4.35], "O26": [4.63, 3.5, 3.89], "O27": [6.1, 4.71, 1.46], "O28": [6.47, 1.17, 0.17], "O29": [2.71, 4.11, 1.88], "O30": [10.23, 8.82, 3.35], "O31": [8.55, 1.42, 9.38], "O32": [7.33, 10.29, 2.22], "O33": [3.77, 10.02, 7.43], "O34": [6.11, 7.77, 0.71], "O35": [7.59, 6.44, 2.45], "O36": [2.42, 8.8, 2.45], "O37": [0.41, 1.0, 9.59], "O38": [1.6, 11.02, 2.26], "O39": [7.51, 7.66, 5.13], "O40": [1.88, 4.78, 8.23], "O41": [8.64, 7.13, 0.03], "O42": [3.81, 5.35, 9.89], "O43": [2.73, 7.62, 7.74], "O44": [9.64, 6.5, 4.27], "O45": [8.19, 5.31, 6.35], "O46": [0.36, 5.3, 6.32], "O47": [4.0, 1.53, 8.75], "O48": [7.36, 9.68, 10.12], "O49": [9.75, 5.23, 1.09], "O50": [1.84, 1.57, 7.21], "O51": [6.51, 9.68, 6.74], "O52": [2.88, 5.04, 4.55], "O53": [3.11, 10.13, 4.9], "O54": [6.7, 5.86, 9.69], "O55": [5.56, 5.92, 6.8], "O56": [6.58, 1.99, 2.82], "O57": [8.51, 10.13, 4.84], "O58": [3.34, 1.38, 3.77], "O59": [4.65, 8.32, 5.73], "O60": [1.79, 7.45, 5.09], "O61": [7.66, 7.31, 7.89], "O62": [5.93, 3.48, 5.94], "O63": [0.57, 8.12, 0.8], "O64": [5.29, 8.68, 2.81], "O65": [2.96, 7.82, 10.3], "O66": [0.15, 3.09, 0.41], "O67": [2.66, 1.29, 0.13], "O68": [7.97, 4.11, 4.16], "O69": [9.87, 2.75, 5.64], "O70": [4.68, 1.25, 6.09], "O71": [1.31, 6.26, 2.64], "O72": [4.0, 6.35, 1.9], "Ti73": [6.78, 5.05, 8.0], "Ti74": [7.83, 5.43, 0.76], "Ti75": [2.17, 0.76, 5.47], "Ti76": [6.95, 7.91, 9.56], "Ti77": [10.16, 6.58, 10.28], "Ti78": [2.37, 7.3, 1.41], "Ti79": [5.65, 1.98, 4.56], "Ti80": [6.58, 2.72, 1.18], "Ti81": [0.74, 4.36, 1.75], "Ti82": [4.63, 4.91, 5.28], "Ti83": [11.09, 9.3, 1.92], "Ti84": [7.84, 5.87, 4.22], "Ti85": [0.95, 1.36, 0.87], "Ti86": [4.27, 4.63, 0.94], "Ti87": [-0.04, 2.32, 4.13], "Ti88": [0.86, 6.01, 4.39], "Ti89": [5.02, 10.27, 5.98], "Ti90": [7.78, 0.33, 3.63], "Ti91": [4.69, 2.73, 7.41], "Ti92": [8.13, 3.26, 5.85], "Ti93": [9.2, 3.14, 9.23], "Ti94": [3.24, 10.59, 3.04], "Ti95": [9.7, 6.07, 7.18], "Ti96": [6.29, 7.83, 6.63], "Ti97": [2.78, 3.29, 3.62], "Ti98": [9.21, 8.47, 4.88], "Ti99": [4.68, 1.02, -0.04], "Ti100": [2.35, 6.23, 9.11], "Ti101": [1.21, 3.59, 6.98], "Ti102": [0.48, 9.05, 8.02], "Ti103": [9.09, -0.21, 9.76], "Ti104": [2.06, 0.79, 8.9], "Ti105": [2.75, 8.54, 6.1], "Ti106": [5.65, 6.99, 2.47], "Ti107": [5.99, 9.63, 1.24], "Zr108": [3.79, 9.01, 8.99]}}, "gap_in_hse06_ev": 4.19, "gap_in_r2scan_ev": 2.93, "levels": [{"charges": "+1/0", "above_valence_edge_in_hse06_ev": 0.66, "below_conduction_edge_in_hse06_ev": 3.53, "above_valence_edge_in_r2scan_ev": 0.49, "notes_on_hse06": ["Here the spin changes on the atoms beside the Zr, and hardly on the Zr itself."]}, {"charges": "0/−1", "above_valence_edge_in_hse06_ev": 3.51, "below_conduction_edge_in_hse06_ev": 0.68, "above_valence_edge_in_r2scan_ev": 2.88, "notes_on_hse06": ["Here a carrier lies mainly on the film's atoms beyond the defect's first neighbours at charge −1, in a trap that the film has anyway or that the defect made."]}], "vertical_levels": [{"from_charge": "+1", "to_charge": "0", "above_valence_edge_in_hse06_ev": 2.14, "below_conduction_edge_in_hse06_ev": 2.05}], "states_in_hse06": [{"charge": "+1", "unpaired_electrons": 1, "carriers": "on or beside the defect", "lowest_of_the_charges_tried_at_fermi_levels": "below 0.66 eV", "formation_energy_in_r2scan_ev": -1.07, "correction_included_in_hse06_ev": 0.14, "bonds_of_the_added_Zr": "O at 1.97, O at 1.98, O at 2.01, O at 2.08, O at 2.16, O at 2.23 Å", "atoms_with_most_spin": [{"atom": "O33", "spin": 0.57, "from_the_added_atom_angstrom": 2.1, "bonds": "Ti at 1.93, Zr at 2.08, Ti at 2.15 Å"}, {"atom": "O59", "spin": 0.43, "from_the_added_atom_angstrom": 3.4, "bonds": "Ti at 1.97, Ti at 2.01, Ti at 2.06 Å"}], "other_minima": [{"uncorrected_energy_over_this_in_hse06_ev": -0.5, "unpaired_electrons": 1, "carriers": "some trapped elsewhere in the film"}, {"uncorrected_energy_over_this_in_hse06_ev": 0.23, "unpaired_electrons": 1, "carriers": "some trapped elsewhere in the film"}], "unpaired_electrons_tried_in_either_method": [1], "starts": {"HSE06": 4, "r²SCAN": 10}, "largest_force_ev_per_angstrom": 0.021, "relaxed_positions_of_atoms_that_moved_over_0.15_angstrom": {"O9": [1.95, 10.02, 9.03], "O11": [4.72, 10.2, 10.3], "O22": [5.52, 8.05, 8.51], "O24": [9.78, 9.79, 8.42], "O33": [3.89, 9.84, 7.23], "O48": [7.55, 9.66, 9.95], "O61": [7.82, 7.39, 7.89], "O65": [2.86, 7.71, 10.33], "O70": [4.84, 1.19, 6.09], "Ti79": [5.81, 2.0, 4.58], "Ti89": [5.15, 10.28, 5.84], "Ti96": [6.42, 7.81, 6.74], "Ti107": [5.9, 9.6, 1.4]}}, {"charge": "0", "unpaired_electrons": 0, "lowest_of_the_charges_tried_at_fermi_levels": "above 0.66 eV and below 3.51 eV", "formation_energy_in_r2scan_ev": -0.57, "bonds_of_the_added_Zr": "O at 1.99, O at 1.99, O at 2.02, O at 2.03, O at 2.19, O at 2.21 Å", "unpaired_electrons_tried_in_either_method": [0], "starts": {"HSE06": 2, "r²SCAN": 8}, "largest_force_ev_per_angstrom": 0.016, "relaxed_positions_of_atoms_that_moved_over_0.15_angstrom": {"O11": [4.73, 10.21, 10.29], "O24": [9.74, 9.85, 8.36], "O48": [7.54, 9.65, 9.94], "Ti107": [5.91, 9.58, 1.38]}}, {"charge": "−1", "unpaired_electrons": 1, "carriers": "some trapped elsewhere in the film", "lowest_of_the_charges_tried_at_fermi_levels": "above 3.51 eV", "formation_energy_in_r2scan_ev": 2.31, "correction_included_in_hse06_ev": -0.07, "bonds_of_the_added_Zr": "O at 1.99, O at 2.00, O at 2.02, O at 2.02, O at 2.19, O at 2.20 Å", "atoms_with_most_spin": [{"atom": "Ti101", "spin": 0.82, "from_the_added_atom_angstrom": 6.4, "bonds": "O at 1.92, O at 1.96, O at 2.05, O at 2.12, O at 2.21, O at 2.26, O at 2.30 Å"}], "other_minima": [{"uncorrected_energy_over_this_in_hse06_ev": 0.29, "unpaired_electrons": 1}], "unpaired_electrons_tried_in_either_method": [1], "starts": {"HSE06": 2, "r²SCAN": 7}, "largest_force_ev_per_angstrom": 0.023, "relaxed_positions_of_atoms_that_moved_over_0.15_angstrom": {"O11": [4.77, 10.23, 10.26], "O24": [9.71, 9.87, 8.36], "O48": [7.51, 9.65, 9.99], "O61": [7.79, 7.42, 7.87], "Ti73": [6.68, 4.91, 8.0]}}]}